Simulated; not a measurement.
{"formula": "Ba2PdO4", "space_group": "I4/mmm", "property": "optical response and colour of a metal", "method": {"name": "r²SCAN", "program": "dft", "known_error": "In our tests on 21 metals, its reflectance near 633 nm missed the measured one by 4 percentage points in the median, but by 19 to 28 in copper, TiN and AuAl₂, and in an earlier test by 38 in VN."}, "notes": ["The spectrum is that of independent particles, without local fields or spin–orbit coupling. The free electrons' damping isn't calculated, but taken as 0.1 eV. The transitions between bands are smeared by 0.1 eV, and their lifetimes, which would smooth peaks and dips, are left out.", "A reflectance is a flat surface's at normal incidence, and the colour is that of its mirror reflection in daylight. They and ε are means over polarisations. The film is free-standing and has that mean ε, and the sunlight is AM1.5G. The sphere is far smaller than the wavelength, and a value for a range is a mean over photon energy. The dip is the lowest clear local minimum from 390 to 750 nm, and its place is only rough.", "These are the figures of the magnetic order that is given, and can change much with that order. The plasma energy and colour can be far off if the moments are false.", "The lowest plasmon is taken as the first energy at which ε₁ rises through zero with an ε₂ under 2, or under 5 if that zero is sharp. The strongest peak of energy loss can lie far higher.", "The remaining notes are on the crystal's structure and ground state.", "Without a U, r²SCAN can turn an insulating oxide or halide with moments into a metal.", "r²SCAN can give a metal moments that are too large, or that the real one lacks, and can choose the wrong order."], "caution": "The crystal's structure or ground state is in some doubt; see the notes after the results.", "structure": {"cell": {"a": 4.07, "c": 13.164}, "sites": [["Ba", "4e", 0, 0, 0.3573], ["Pd", "2a", 0, 0, 0], ["O", "4c", 0, 0.5, 0], ["O", "4e", 0, 0, 0.1544]], "relaxed_in": "r²SCAN", "starting_structure": "a calculated one from the Alexandria database"}, "values": {"unscreened_plasma_energy_of_free_electrons_eV": 3.06, "least_unscreened_plasma_energy_over_polarisations_eV": 0.5, "polarisation_of_plasmon_and_onset": "across c", "lowest_plasmon_eV": 2.3, "interband_onset_eV": 0.42, "width_of_clear_window_above_plasmon_eV": 0.0, "reflectance_percent": {"450 nm": 13, "550 nm": 25, "633 nm": 35, "650 nm": 33}, "permittivity_at_633_nm": {"ε1": 1.5, "ε2": 4.2}, "dip_in_reflectance": {"wavelength_nm": 500, "reflectance_percent": 13}, "interband_ε2": {"0.5 eV": 1.9, "0.75 eV": 3.2, "1 eV": 3.5, "1.25 eV": 3.7, "1.5 eV": 4.9, "2 eV": 3.7, "3 eV": 2.5, "5 eV": 2.0}, "colour_CIELAB": {"L*": 58, "a*": 14, "b*": 24, "C*": 28}, "sunlight_absorbed_by_an_opaque_piece_percent": 66, "daylight_through_a_10_nm_film_percent": 77, "width_of_hyperbolic_range_eV": 0.84, "absorption_of_a_small_sphere_in_water_um2_per_um3": {"400 to 700 nm": 17, "700 to 1350 nm": 16}, "mean_interband_ε2_from_800_to_2500_nm": 3.6}, "ground_state": {"method": "r²SCAN", "program": "dft", "energy_above_hull_meV_per_atom": 46, "magnetic_order": "ferromagnetic", "kind_of_order_is_decided_in_this_method": false}, "notes_on_the_results": {"notes": ["The free electrons' plasma energy is 3.06 eV (3.7 across c and 0.5 along c). The plasmon is given for light polarised across c, where the crystal conducts best. That polarisation's ε₁ first rises through zero at 1.24 eV, but with an ε₂ of 3.6 that is too damped to count as a plasmon. With such a loss a zero counts only if its width is under a fifth of its energy, and this one's width is 0.28 eV, which depends on the assumed damping. The lowest zero that is sharp, or has little loss, is the plasmon at 2.30 eV. By axis, the lowest plasmons are: 2.30 eV (a zero at 1.24 eV is too damped) across c and 5.13 eV (a zero at 0.24 eV is too damped) along c.", "Up to 8 eV, the mean ε₂ of the transitions between bands has 5 peaks, of which the lowest in energy and the most prominent are 5.4 at 1.4 eV, 2.7 at 2.8 eV, 6.2 at 3.5 eV and 5.2 at 4.8 eV. For light polarised across c, the ε₂ of the transitions between bands first reaches 1 at 0.42 eV. It is over 1 at the plasmon, so no clear window, in which it would stay under 1, opens there.", "At 633 nm, by axis, ε is −1.7 + 5.2i across c and 8.1 + 2.0i along c. Depending on the polarisation, it reflects 41% across c and 24% along c, a contrast of 17 points.", "Between 0.5 and 5 eV, a small sphere of it in water absorbs with its most prominent peak at 4.99 eV, where its cross-section for each volume is 73 μm² per μm³ and ε is −2.8 + 3.0i for the polarisation that absorbs most. The sphere's plasmon needs ε₁ near −3.5 and a small ε₂.", "From 0.3 eV, the lowest energy that is looked at, to 1.14 eV the crystal is hyperbolic: ε₁ is negative for one polarisation and positive for another, and in both larger in size than ε₂. The loss matters least at 0.45 eV, where ε is −56 + 16i across c and 7.9 + 1.2i along c. Its upper end is set by the positive ε₁, and just beyond it ε is 6.6 + 6.8i along c.", "The remaining notes are on the crystal's structure and ground state.", "The magnetic order is undecided, since the lowest states are too close to rank with confidence."]}, "run_times": {"this_property": ["r²SCAN single point with independent-particle optics (7 atoms, 784 k-points, 392-point k-mesh for the optics, 81 bands, k·p interpolation between the k-points, spin-polarised): 84 s on 4 vCPUs (AMD EPYC)."]}}